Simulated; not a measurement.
{"formula": "InGa2MoO6", "space_group": "C2/c", "property": "shifts of the vibrations at Γ with pressure", "method": {"name": "harmonic modes at Γ, from force constants by displacements in r²SCAN+U, in cells with 2% less and more volume, with the shape and atoms relaxed, in the same magnetic order", "program": "The DFT code, with our own scripts for the modes and their slopes", "known_error": "We haven't tested a magnet's slopes against measurement, but in 14 insulators without moments, half of 62 measured slopes, all under 10 cm⁻¹ per GPa, were met within 0.4."}, "notes": ["A Grüneisen parameter is −d ln ν/d ln V, and a slope is that times the frequency over the bulk modulus, both at zero pressure and 0 K.", "In our tests, two codes' Grüneisen parameters differed by up to 0.15 for lines above 170 cm⁻¹, and mostly by up to 0.4 for those from 90 to 150, and none under 90 was compared. For a line near 90 cm⁻¹ that pressure softens fast, they were −5.9 and −4.4.", "Polar modes are taken at their transverse frequencies.", "The cell's angles change too, so the axes' changes needn't add up to the volume's.", "The remaining notes are on the crystal's structure and ground state.", "The gap in r²SCAN+U may be too narrow, but a U on Mo or W can also open a gap in a crystal that is really a metal.", "r²SCAN+U can choose the wrong magnetic order, or give one to a crystal that really has none."], "values": {"highest_mode_slope_cm-1_per_GPa": 4.9, "highest_mode_gruneisen_parameter": 1.15, "least_gruneisen_parameter_of_modes_from_50_cm-1": -1.5, "modes": [{"frequency_cm-1": 79, "symmetry": "Bg", "allowed_in": "Raman", "gruneisen_parameter": -1.5, "slope_cm-1_per_GPa": -0.7, "kinetic_energy_and_motion": "In 50%, Ga 30%"}, {"frequency_cm-1": 111, "symmetry": "Bu", "allowed_in": "infrared", "gruneisen_parameter": -1.1, "slope_cm-1_per_GPa": -0.7, "kinetic_energy_and_motion": "In 45%, Mo 23%, Ga 17%"}, {"frequency_cm-1": 117, "symmetry": "Bg", "allowed_in": "Raman", "gruneisen_parameter": -0.1, "slope_cm-1_per_GPa": -0.1, "kinetic_energy_and_motion": "In 36%, Ga 31%, Mo 21%"}, {"frequency_cm-1": 125, "symmetry": "Ag", "allowed_in": "Raman", "gruneisen_parameter": -0.3, "slope_cm-1_per_GPa": -0.2, "kinetic_energy_and_motion": "Ga 76%, O 18%"}, {"frequency_cm-1": 140, "symmetry": "Bu", "allowed_in": "infrared", "gruneisen_parameter": -0.1, "slope_cm-1_per_GPa": -0.1, "kinetic_energy_and_motion": "In 48%, Ga 38%"}, {"frequency_cm-1": 141, "symmetry": "Ag", "allowed_in": "Raman", "gruneisen_parameter": 0.0, "slope_cm-1_per_GPa": 0.0, "kinetic_energy_and_motion": "In 56%, Ga 26%"}, {"frequency_cm-1": 147, "symmetry": "Ag", "allowed_in": "Raman", "gruneisen_parameter": 0.4, "slope_cm-1_per_GPa": 0.4, "kinetic_energy_and_motion": "Ga 47%, Mo 34%, O 16%"}, {"frequency_cm-1": 154, "symmetry": "Au", "allowed_in": "infrared", "gruneisen_parameter": -0.1, "slope_cm-1_per_GPa": -0.1, "kinetic_energy_and_motion": "Ga 45%, In 35%, O 17%"}, {"frequency_cm-1": 159, "symmetry": "Bg", "allowed_in": "Raman", "gruneisen_parameter": 0.2, "slope_cm-1_per_GPa": 0.2, "kinetic_energy_and_motion": "O 40%, Ga 25%, Mo 21%"}, {"frequency_cm-1": 162, "symmetry": "Bg", "allowed_in": "Raman", "gruneisen_parameter": 0.9, "slope_cm-1_per_GPa": 0.9, "kinetic_energy_and_motion": "Mo 54%, In 30%"}, {"frequency_cm-1": 180, "symmetry": "Bg", "allowed_in": "Raman", "gruneisen_parameter": 0.42, "slope_cm-1_per_GPa": 0.5, "kinetic_energy_and_motion": "Ga 57%, Mo 21%"}, {"frequency_cm-1": 184, "symmetry": "Bu", "allowed_in": "infrared", "gruneisen_parameter": -0.17, "slope_cm-1_per_GPa": -0.2, "kinetic_energy_and_motion": "O 50%, Ga 37%"}, {"frequency_cm-1": 216, "symmetry": "Bu", "allowed_in": "infrared", "gruneisen_parameter": -0.33, "slope_cm-1_per_GPa": -0.4, "kinetic_energy_and_motion": "O 38%, Ga 35%, Mo 25%"}, {"frequency_cm-1": 218, "symmetry": "Au", "allowed_in": "infrared", "gruneisen_parameter": -0.45, "slope_cm-1_per_GPa": -0.6, "kinetic_energy_and_motion": "O 65%, Mo 20%"}, {"frequency_cm-1": 235, "symmetry": "Ag", "allowed_in": "Raman", "gruneisen_parameter": 0.37, "slope_cm-1_per_GPa": 0.5, "kinetic_energy_and_motion": "O 48%, Ga 28%, In 23%"}, {"frequency_cm-1": 237, "symmetry": "Au", "allowed_in": "infrared", "gruneisen_parameter": 0.31, "slope_cm-1_per_GPa": 0.4, "kinetic_energy_and_motion": "Ga 46%, Mo 27%, O 26%"}, {"frequency_cm-1": 243, "symmetry": "Bg", "allowed_in": "Raman", "gruneisen_parameter": 0.7, "slope_cm-1_per_GPa": 1.0, "kinetic_energy_and_motion": "Ga 42%, In 37%"}, {"frequency_cm-1": 253, "symmetry": "Bu", "allowed_in": "infrared", "gruneisen_parameter": -0.2, "slope_cm-1_per_GPa": -0.3, "kinetic_energy_and_motion": "O 61%, Mo 27%"}, {"frequency_cm-1": 256, "symmetry": "Ag", "allowed_in": "Raman", "gruneisen_parameter": 1.45, "slope_cm-1_per_GPa": 2.2, "kinetic_energy_and_motion": "Mo 40%, Ga 36%, O 22%"}, {"frequency_cm-1": 257, "symmetry": "Au", "allowed_in": "infrared", "gruneisen_parameter": 0.68, "slope_cm-1_per_GPa": 1.0, "kinetic_energy_and_motion": "Ga 55%, In 26%, O 16%"}, {"frequency_cm-1": 280, "symmetry": "Bg", "allowed_in": "Raman", "gruneisen_parameter": 0.35, "slope_cm-1_per_GPa": 0.6, "kinetic_energy_and_motion": "O 92%"}, {"frequency_cm-1": 283, "symmetry": "Au", "allowed_in": "infrared", "gruneisen_parameter": 0.78, "slope_cm-1_per_GPa": 1.3, "kinetic_energy_and_motion": "Ga 64%, O 21%"}, {"frequency_cm-1": 283, "symmetry": "Bu", "allowed_in": "infrared", "gruneisen_parameter": 1.26, "slope_cm-1_per_GPa": 2.1, "kinetic_energy_and_motion": "Mo 50%, Ga 41%"}, {"frequency_cm-1": 293, "symmetry": "Ag", "allowed_in": "Raman", "gruneisen_parameter": 0.71, "slope_cm-1_per_GPa": 1.2, "kinetic_energy_and_motion": "O 46%, Ga 40%"}, {"frequency_cm-1": 308, "symmetry": "Bg", "allowed_in": "Raman", "gruneisen_parameter": 1.47, "slope_cm-1_per_GPa": 2.7, "kinetic_energy_and_motion": "Ga 44%, Mo 26%, O 21%"}, {"frequency_cm-1": 328, "symmetry": "Au", "allowed_in": "infrared", "gruneisen_parameter": 0.87, "slope_cm-1_per_GPa": 1.7, "kinetic_energy_and_motion": "O 82%"}, {"frequency_cm-1": 335, "symmetry": "Bu", "allowed_in": "infrared", "gruneisen_parameter": 1.33, "slope_cm-1_per_GPa": 2.6, "kinetic_energy_and_motion": "O 44%, Ga 25%, In 17%"}, {"frequency_cm-1": 351, "symmetry": "Bg", "allowed_in": "Raman", "gruneisen_parameter": 1.69, "slope_cm-1_per_GPa": 3.5, "kinetic_energy_and_motion": "O 56%, Mo 22%, Ga 16%"}, {"frequency_cm-1": 366, "symmetry": "Ag", "allowed_in": "Raman", "gruneisen_parameter": 0.94, "slope_cm-1_per_GPa": 2.0, "kinetic_energy_and_motion": "O 92%"}, {"frequency_cm-1": 376, "symmetry": "Bu", "allowed_in": "infrared", "gruneisen_parameter": 1.51, "slope_cm-1_per_GPa": 3.4, "kinetic_energy_and_motion": "O 95%"}, {"frequency_cm-1": 385, "symmetry": "Ag", "allowed_in": "Raman", "gruneisen_parameter": 0.98, "slope_cm-1_per_GPa": 2.2, "kinetic_energy_and_motion": "O 93%"}, {"frequency_cm-1": 401, "symmetry": "Bg", "allowed_in": "Raman", "gruneisen_parameter": 1.13, "slope_cm-1_per_GPa": 2.7, "kinetic_energy_and_motion": "O 85%"}, {"frequency_cm-1": 402, "symmetry": "Bu", "allowed_in": "infrared", "gruneisen_parameter": 1.42, "slope_cm-1_per_GPa": 3.4, "kinetic_energy_and_motion": "O 89%"}, {"frequency_cm-1": 407, "symmetry": "Au", "allowed_in": "infrared", "gruneisen_parameter": 1.78, "slope_cm-1_per_GPa": 4.3, "kinetic_energy_and_motion": "O 87%"}, {"frequency_cm-1": 427, "symmetry": "Ag", "allowed_in": "Raman", "gruneisen_parameter": 1.77, "slope_cm-1_per_GPa": 4.4, "kinetic_energy_and_motion": "O 88%"}, {"frequency_cm-1": 441, "symmetry": "Bg", "allowed_in": "Raman", "gruneisen_parameter": 1.34, "slope_cm-1_per_GPa": 3.5, "kinetic_energy_and_motion": "O 89%"}, {"frequency_cm-1": 447, "symmetry": "Au", "allowed_in": "infrared", "gruneisen_parameter": 1.15, "slope_cm-1_per_GPa": 3.0, "kinetic_energy_and_motion": "O 92%"}, {"frequency_cm-1": 450, "symmetry": "Bu", "allowed_in": "infrared", "gruneisen_parameter": 1.25, "slope_cm-1_per_GPa": 3.3, "kinetic_energy_and_motion": "O 86%"}, {"frequency_cm-1": 472, "symmetry": "Bg", "allowed_in": "Raman", "gruneisen_parameter": 1.12, "slope_cm-1_per_GPa": 3.1, "kinetic_energy_and_motion": "O 89%"}, {"frequency_cm-1": 517, "symmetry": "Bu", "allowed_in": "infrared", "gruneisen_parameter": 2.06, "slope_cm-1_per_GPa": 6.2, "kinetic_energy_and_motion": "O 88%; stretches Ga–O"}, {"frequency_cm-1": 521, "symmetry": "Ag", "allowed_in": "Raman", "gruneisen_parameter": 1.27, "slope_cm-1_per_GPa": 3.9, "kinetic_energy_and_motion": "O 92%"}, {"frequency_cm-1": 525, "symmetry": "Au", "allowed_in": "infrared", "gruneisen_parameter": 1.02, "slope_cm-1_per_GPa": 3.1, "kinetic_energy_and_motion": "O 98%"}, {"frequency_cm-1": 553, "symmetry": "Bg", "allowed_in": "Raman", "gruneisen_parameter": 1.67, "slope_cm-1_per_GPa": 5.4, "kinetic_energy_and_motion": "O 88%; stretches Ga–O"}, {"frequency_cm-1": 562, "symmetry": "Ag", "allowed_in": "Raman", "gruneisen_parameter": 1.42, "slope_cm-1_per_GPa": 4.7, "kinetic_energy_and_motion": "O 94%"}, {"frequency_cm-1": 581, "symmetry": "Au", "allowed_in": "infrared", "gruneisen_parameter": 1.73, "slope_cm-1_per_GPa": 5.9, "kinetic_energy_and_motion": "O 92%; stretches Ga–O"}, {"frequency_cm-1": 600, "symmetry": "Bg", "allowed_in": "Raman", "gruneisen_parameter": 1.8, "slope_cm-1_per_GPa": 6.3, "kinetic_energy_and_motion": "O 93%; stretches Ga–O"}, {"frequency_cm-1": 601, "symmetry": "Bu", "allowed_in": "infrared", "gruneisen_parameter": 1.74, "slope_cm-1_per_GPa": 6.2, "kinetic_energy_and_motion": "O 91%; stretches Ga–O"}, {"frequency_cm-1": 619, "symmetry": "Au", "allowed_in": "infrared", "gruneisen_parameter": 1.54, "slope_cm-1_per_GPa": 5.6, "kinetic_energy_and_motion": "O 94%; stretches Ga–O"}, {"frequency_cm-1": 633, "symmetry": "Bu", "allowed_in": "infrared", "gruneisen_parameter": 1.25, "slope_cm-1_per_GPa": 4.6, "kinetic_energy_and_motion": "O 90%; stretches Ga–O"}, {"frequency_cm-1": 636, "symmetry": "Ag", "allowed_in": "Raman", "gruneisen_parameter": 1.23, "slope_cm-1_per_GPa": 4.6, "kinetic_energy_and_motion": "O 92%; stretches Ga–O"}, {"frequency_cm-1": 637, "symmetry": "Ag", "allowed_in": "Raman", "gruneisen_parameter": 1.66, "slope_cm-1_per_GPa": 6.2, "kinetic_energy_and_motion": "O 91%; stretches Ga–O"}, {"frequency_cm-1": 656, "symmetry": "Bg", "allowed_in": "Raman", "gruneisen_parameter": 1.43, "slope_cm-1_per_GPa": 5.5, "kinetic_energy_and_motion": "O 88%; stretches Ga–O"}, {"frequency_cm-1": 684, "symmetry": "Au", "allowed_in": "infrared", "gruneisen_parameter": 1.2, "slope_cm-1_per_GPa": 4.8, "kinetic_energy_and_motion": "O 93%; stretches Ga–O"}, {"frequency_cm-1": 704, "symmetry": "Bu", "allowed_in": "infrared", "gruneisen_parameter": 1.18, "slope_cm-1_per_GPa": 4.9, "kinetic_energy_and_motion": "O 94%; stretches Ga–O"}, {"frequency_cm-1": 706, "symmetry": "Bg", "allowed_in": "Raman", "gruneisen_parameter": 1.02, "slope_cm-1_per_GPa": 4.2, "kinetic_energy_and_motion": "O 97%; stretches Ga–O"}, {"frequency_cm-1": 718, "symmetry": "Au", "allowed_in": "infrared", "gruneisen_parameter": 1.07, "slope_cm-1_per_GPa": 4.5, "kinetic_energy_and_motion": "O 95%; stretches Ga–O"}, {"frequency_cm-1": 727, "symmetry": "Ag", "allowed_in": "Raman", "gruneisen_parameter": 1.15, "slope_cm-1_per_GPa": 4.9, "kinetic_energy_and_motion": "O 95%; stretches Ga–O"}], "bulk_modulus_GPa": 170, "percent_change_of_axes_for_1_percent_of_volume": {"a": 0.45, "b": 0.31, "c": 0.25}}, "structure": {"cell": {"a": 9.703, "b": 9.253, "c": 5.492, "beta": 99.87}, "sites": [["In", "4e", 0, 0.0945, 0.25], ["Ga", "8f", 0.1888, 0.4103, 0.3001], ["Mo", "4e", 0, 0.7248, 0.25], ["O", "8f", 0.1147, 0.093, 0.6302], ["O", "8f", 0.1163, 0.258, 0.1121], ["O", "8f", 0.1373, 0.4258, 0.6109]], "relaxed_in": "r²SCAN+U (U = 2.7 eV on Mo)", "starting_structure": "a calculated one from the Alexandria database"}, "ground_state": {"method": "r²SCAN+U", "program": "dft", "energy_above_hull_meV_per_atom": 17, "magnetic_order": "antiferromagnetic"}, "notes_on_the_results": {"notes": ["A separate calculation of its harmonic spectrum, by frozen waves, found no imaginary mode at its own wavevectors."]}, "run_times": {"this_property": ["r²SCAN+U relaxation in a fixed cell, 7 runs (20 atoms, 180 k-points, spin-polarised): from 32 s (2 steps) to 87 s (5 steps) on 16 vCPUs (AMD EPYC), summing to 7.8 min.", "r²SCAN+U finite-difference Γ-point phonons with their ground state, 3 runs (20 atoms, 64 k-points, spin-polarised): 6.0 to 14 min each on 16 vCPUs, summing to 33 min.", "Together these used 11 vCPU-hours."]}}